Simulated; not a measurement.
{"formula": "SrNi5Sb2", "space_group": "Immm", "property": "optical response and colour of a metal", "method": {"name": "r²SCAN", "program": "dft", "known_error": "In our tests on 21 metals, its reflectance near 633 nm missed the measured one by 4 percentage points in the median, but by 19 to 28 in copper, TiN and AuAl₂, and in an earlier test by 38 in VN."}, "notes": ["The spectrum is that of independent particles, without local fields or spin–orbit coupling. The free electrons' damping isn't calculated, but taken as 0.1 eV. The transitions between bands are smeared by 0.1 eV, and their lifetimes, which would smooth peaks and dips, are left out.", "A reflectance is a flat surface's at normal incidence, and the colour is that of its mirror reflection in daylight. They and ε are means over polarisations. The film is free-standing and has that mean ε, and the sunlight is AM1.5G. The sphere is far smaller than the wavelength, and a value for a range is a mean over photon energy.", "The lowest plasmon is taken as the first energy at which ε₁ rises through zero with an ε₂ under 2, or under 5 if that zero is sharp. The strongest peak of energy loss can lie far higher. Over 8 eV ε₁ often grazes zero, so the plasmon can be many eV wide, and another zero could have counted. Its energy hasn't been tested against measurement."], "structure": {"cell": {"a": 3.966, "b": 6.71, "c": 10.02}, "sites": [["Sr", "2a", 0, 0, 0], ["Ni", "2d", 0.5, 0, 0.5], ["Ni", "8l", 0, 0.1767, 0.375], ["Sb", "4j", 0.5, 0, 0.2554]], "relaxed_in": "r²SCAN", "starting_structure": "a guess, made by putting other elements into a known structure and scaling its cell"}, "values": {"unscreened_plasma_energy_of_free_electrons_eV": 3.28, "least_unscreened_plasma_energy_over_polarisations_eV": 2.9, "polarisation_of_plasmon_and_onset": "along a", "lowest_plasmon_eV": 14.4, "interband_onset_eV": null, "reflectance_percent": {"450 nm": 40, "550 nm": 48, "633 nm": 57, "650 nm": 58}, "permittivity_at_633_nm": {"ε1": -5.7, "ε2": 11}, "interband_ε2": {"0.5 eV": 80, "0.75 eV": 53, "1 eV": 35, "1.25 eV": 25, "1.5 eV": 18, "2 eV": 11, "3 eV": 7.7, "5 eV": 8.3}, "plasmonic_quality_−ε1/ε2_at_633_nm": 0.5, "colour_CIELAB": {"L*": 76, "a*": 4, "b*": 10, "C*": 11}, "sunlight_absorbed_by_an_opaque_piece_percent": 41, "daylight_through_a_10_nm_film_percent": 41, "width_of_hyperbolic_range_eV": 0.0, "absorption_of_a_small_sphere_in_water_um2_per_um3": {"400 to 700 nm": 27, "700 to 1350 nm": 6.1}, "mean_interband_ε2_from_800_to_2500_nm": 39}, "ground_state": {"method": "r²SCAN", "program": "dft", "energy_above_hull_meV_per_atom": 175, "magnetic_order": "none"}, "notes_on_the_results": {"notes": ["The free electrons' plasma energy is 3.28 eV (3.7 along a, 3.2 along b and 2.9 along c). The plasmon is given for light polarised along a, where the crystal conducts best. That polarisation's ε₁ first rises through zero at 2.39 eV, but with an ε₂ of 7.7 that is too damped to count as a plasmon. The lowest zero that is sharp, or has little loss, is the plasmon at 14.40 eV.", "Up to 8 eV, the mean ε₂ of the transitions between bands has a local peak of 8.7 at 5.1 eV. For light polarised along a, the ε₂ of the transitions between bands is already over 1 at 0.3 eV, the lowest energy that is looked at, so no onset is given. A clear window, in which it stays under 1 just above the plasmon, is looked for only where the plasmon lies under 5 eV.", "At 633 nm, depending on the polarisation, it reflects 54% along a, 56% along b and 61% along c, a contrast of 7 points.", "The absorption of a small sphere of it in water has no strong, clear peak between 0.5 and 5 eV. The sphere's plasmon needs ε₁ near −3.5 and a small ε₂.", "From 5.12 eV to 7.54 eV, ε₁ is negative for one polarisation and positive for another, and that is the widest of several such stretches. But to count as hyperbolic it has to be larger in size than ε₂ in both, and no such range is 0.05 eV wide. Within that stretch it comes nearest at 5.68 eV, where ε is −0.99 + 6.5i along a, 1.1 + 6.9i along b and 0.54 + 6.2i along c."]}, "run_times": {"this_property": ["r²SCAN single point with independent-particle optics (8 atoms, 540 k-points, 270-point k-mesh for the optics, 138 bands, k·p interpolation between the k-points): 96 s on 4 vCPUs (AMD EPYC)."]}}